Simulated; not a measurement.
{"formula": "NbO2", "space_group": "I4_1/a", "property": "the electronic and static permittivities, Born charges and optical vibrations at Γ", "method": {"name": "the dielectric response, starting from the crystal as relaxed in r²SCAN0", "program": "our DFT code", "run_in": "r²SCAN0", "as_run": ["Our DFT code calculated the response to a field by perturbation theory in r²SCAN0, for the relaxed crystal."], "by_quantity": ["birefringence: r²SCAN0, of the electrons alone, at long wavelengths; in size", "refractive index: r²SCAN0, of the electrons alone, at long wavelengths"], "in_general": "Perturbation theory gives the electronic permittivity and, except in most magnets, the Born charges. Where it can't take the ground state's functional, another stands in. Harmonic vibrations give the ions' part. Against measurements, r²SCAN's electronic permittivity was typically 5% off (HSE06's 2%), at worst 31% high or 66% low, and the top frequency 3%. Across 120 crystals, r²SCAN's static permittivity was typically 4% off below 20, and 21% above. Our DFT code gives the electrons' response and force constants. A repeat uses VASP. Our own scripts take slopes where runs give only forces or Berry phases, impose symmetry and sum rules, find the modes, and apply Gonze and Lee's formulas."}, "structure": {"origin_choice": 2, "cell": {"a": 13.686, "c": 5.917}, "sites": [["Nb", "16f", 0.1145, 0.1251, 0.4733], ["Nb", "16f", 0.1249, 0.3856, 0.2204], ["O", "16f", 0.0127, 0.3745, -0.0047], ["O", "16f", 0.0252, 0.3753, 0.5002], ["O", "16f", 0.1251, 0.0247, 0.7505], ["O", "16f", 0.1248, 0.0131, 0.2547]], "relaxed_in": "r²SCAN0", "starting_structure": "a measured one from the Crystallography Open Database"}, "values": {"electronic_permittivity": 6.29, "static_permittivity": null, "refractive_index": 2.509, "birefringence": 0.331, "lowest_optical_vibration_at_Γ_in_cm⁻¹": null, "highest_vibration_at_Γ_without_the_longitudinal_shift_in_cm⁻¹": null, "highest_vibration_at_Γ_with_the_longitudinal_shift_in_cm⁻¹": null}, "notes_on_the_results": {"notes": ["Our DFT code calculated the response to a field by perturbation theory in r²SCAN0, for the relaxed crystal.", "Electronic permittivity ε∞, with the ions held: 5.73 in the plane of a and b and 7.42 along c, with a mean of 6.29. Well below the gap and above the vibrations, the mean gives a refractive index of 2.509, and the birefringence is 0.331, with the higher index for a field along c.", "Born charges in e, as means over directions: Nb1 +5.59 (principal values +4.47, +4.97 and +7.33), Nb2 +4.82 (principal values +3.16, +4.06 and +7.24), O1 −2.12 (principal values −4.52, −1.26 and −0.59), O2 −3.09 (principal values −4.76, −3.29 and −1.22), O3 −3.04 (principal values −4.81, −3.09 and −1.22), O4 −2.16 (principal values −4.49, −1.28 and −0.71).", "The run for the vibrations at Γ was stopped at our time limit, so neither they nor the static permittivity are given."]}, "run_times": {"this_calculation": ["Our DFT code, r²SCAN0 DFPT Γ-point phonons with their ground state, unfinished (48 atoms, 3×3×3 k-mesh): 10 h on 32 vCPUs (AMD EPYC).", "Our DFT code, r²SCAN0 single point (48 atoms, 24 k-points): 8.0 min on 16 vCPUs (Intel Xeon).", "Our DFT code, r²SCAN0 DFPT permittivity and Born charges with their ground state (48 atoms, 24 k-points): 4.9 h on 32 vCPUs (AMD EPYC).", "Together these used 478 vCPU-hours."]}}